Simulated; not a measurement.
{"formula": "Sr6AlMo3O14", "space_group": "C2", "property": "magnetic ground state among collinear orders", "method": {"name": "r²SCAN+U (U = 2.7 eV on Mo)", "program": "dft", "known_error": "On oxides and halides with a U in our tests, it told rightly whether a magnet has a net moment or is an antiferromagnet in 158 of 184, missed measured ordered moments by 0.3 μB on average, and gave an order to 10 of 11 that really have none. Its competing phases and elements may have used one too. Put on one zero, their energies agreed within 0.13 meV per atom in nine of ten, but about one magnetic run in fifty ended in another state."}, "notes": ["The moments are spins alone, and a site's is that within a sphere whose radius is about 0.4 of its atom's shortest bond. That holds only a third to three quarters of a 4d or 5d ion's spin.", "A label such as Mo1 counts that element's sites, in the structure's order.", "The gap in r²SCAN+U may be too narrow, but a U on Mo or W can also open a gap in a crystal that is really a metal.", "With a U, an order of the d orbitals can distort a crystal far more than it really does."], "caution": "Some of these results are doubtful; see the notes after them.", "structure": {"cell": {"a": 5.559, "b": 20.547, "c": 5.56, "beta": 90.8}, "sites": [["Sr", "2a", 0, 0, 0], ["Sr", "2a", 0, 0.176, 0], ["Sr", "2a", 0, 0.3741, 0], ["Sr", "2b", 0, 0.5006, 0.5], ["Sr", "2b", 0, 0.6764, 0.5], ["Sr", "2b", 0, 0.8695, 0.5], ["Al", "2a", 0, 0.5836, 0], ["Mo", "2a", 0, 0.7769, 0], ["Mo", "2b", 0, 0.0853, 0.5], ["Mo", "2b", 0, 0.2803, 0.5], ["O", "2a", 0, 0.4913, 0], ["O", "2a", 0, 0.6787, 0], ["O", "2a", 0, 0.8782, 0], ["O", "2b", 0, 0.1782, 0.5], ["O", "2b", 0, 0.3815, 0.5], ["O", "2b", 0, 0.9912, 0.5], ["O", "4c", 0.2082, 0.7772, 0.7164], ["O", "4c", 0.2235, 0.2784, 0.795], ["O", "4c", 0.2431, 0.5865, 0.2461], ["O", "4c", 0.2489, 0.586, 0.7561]], "relaxed_in": "r²SCAN+U (U = 2.7 eV on Mo)", "starting_structure": "a guess, made by putting other elements into another crystal's structure, and relaxing or resizing it with learned potentials"}, "values": {"magnetic_order": "antiferromagnetic", "kind_of_order_is_decided_in_this_method": true, "net_moment_μB_per_formula_unit": 0.0, "site_moments_μB": {"Mo1": [0.57, -0.57], "Mo2": [0.58, -0.58], "Mo3": [1.42, -1.42], "O2": [0.03, -0.03], "O4": [0.05, -0.05], "O5": [0.03, -0.03], "O9": [0.03, -0.03], "O10": [0.03, -0.03], "O8": [0.04, -0.04]}, "list_of_orders_from_another_structure_or_filling": [{"order": "the ground state's order (spins opposed in half of the Mo–Mo pairs at 3.95 Å, none at 4.00 Å, 4/5 at 5.58 Å and half at 6.80 Å)", "energy_meV_per_magnetic_atom": -57}, {"order": "spins opposed in half of the Mo–Mo pairs at 3.95 Å, all at 4.00 Å, 4/5 at 5.58 Å and half at 6.80 Å", "energy_meV_per_magnetic_atom": -41}, {"order": "spins opposed in half of the Mo–Mo pairs at 3.95 Å, none at 4.00 Å, half at 5.58 Å and none at 6.80 Å", "energy_meV_per_magnetic_atom": -1.0}, {"order": "spins opposed in half of the Mo–Mo pairs at 3.95 Å, none at 4.00 Å, half at 5.58 Å and all at 6.80 Å", "energy_meV_per_magnetic_atom": -0.9}, {"order": "parallel spins", "energy_meV_per_magnetic_atom": 0}, {"order": "spins opposed in all of the Mo–Mo pairs at 3.95 Å, all at 4.00 Å, none at 5.58 Å and none at 6.80 Å", "energy_meV_per_magnetic_atom": 87}]}, "ground_state": {"method": "r²SCAN+U", "program": "dft", "energy_above_hull_meV_per_atom": 4}, "notes_on_the_results": {"notes": ["By their coarse meshes of k-points, the list's energies can be several meV off.", "The runs in the list of orders had another structure, spin state or filling of the orbitals than the ground state, so their energies don't measure the coupling of its spins.", "The crystal's relaxation began in space group Amm2 with 24 atoms in the primitive cell, and didn't keep that symmetry.", "Spins are parallel out to 3.90 Å, and opposed in all of the Mo1–Mo3 pairs at 3.96 Å and in none of the Mo2–Mo3 pairs at 4.01 Å. The pairs that O bridges at over 140° are Mo–O–Mo at 3.90 Å (163°) and 4.01 Å (180°), all parallel; and Mo–O–Mo at 3.96 Å (163°), all opposed.", "This is the lowest state found from 19 collinear starts. The list's distances and energies, per Mo, are from rougher runs with fewer k-points, on the structure to which parallel spins first relaxed. With the two compared states relaxed and with the full k-points, this state lies 73 meV per Mo below parallel spins. The list leaves out further states, from +0.3 up. In the list, the states at 0 and +87 are metals.", "Parallel spins gain 28 meV per Mo by a distortion that changes the crystal's symmetry, to which an opposed order led, and the comparison allows for that.", "The electrons with a U may settle in several states, and this is the lowest that a search found in this cell. The orbitals with a U have less symmetry than the starting structure, and the atoms were free to follow."]}}